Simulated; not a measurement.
{"formula": "Fe3Co2Al3", "space_group": "R3m", "property": "surface energy and work function", "of": {"face": "(0 0 0 1)", "terminations": ["Al, with Co at 0.92 Å beneath it as cut", "Fe, with Al at 0.81 Å, Co at 1.69 Å and Fe at 2.44 Å beneath it as cut"]}, "method": {"name": "r²SCAN on a slab", "program": "dft", "known_error": "In our r²SCAN tests on four faces of Fe and Ni, work functions were 0.25 to 1.0 eV too low, and Fe's mean surface energy matched measurement; other magnets' are untested."}, "notes": ["The slab was started in the crystal's magnetic order, and no other was tried at the face.", "The surface stress is rough: in our test on one face of a metal, it went from 0.8 to 1.9 N/m with the mesh and the thickness.", "The moments are sizes, for each element's outermost atoms, however deep those lie. Each is within a sphere whose radius is about 0.4 of its atom's shortest bond, so a change in that bond at the face changes the value by that alone.", "The slab's two sides differ, so its energy and stress are their means, and any pair of numbers is in the order of the terminations.", "The slab is bare and stoichiometric. A learned potential (PET-OMat) chose its cut and starting positions, from which r²SCAN relaxed it, with its middle held. A reconstruction may have been missed, and no other thickness was tried.", "The remaining notes are on the crystal's structure and ground state.", "r²SCAN puts the magnetic metals Cr, Fe and Co too low in energy beside many of their compounds, so one that has been made can seem unstable, most of all where that element is among its competing phases.", "r²SCAN can give a metal moments that are too large, or that the real one lacks, and can choose the wrong order."], "values": {"mean_surface_energy_J_per_m2": 2.35, "work_function_eV": [4.43, 3.75], "mean_tensile_surface_stress_averaged_over_directions_N_per_m": 0.1, "outer_atoms_move_out_from_slab_middle_A": [{"Al": -0.03}, {"Fe": -0.17}], "moment_within_spheres_of_topmost_atoms_μB": [{"Co": 0.8, "Fe": 2.27}, {"Co": 1.36, "Fe": 2.84}], "their_moment_within_spheres_in_the_crystal_μB": [{"Co": 0.61, "Fe": 2.11}, {"Co": 1.01, "Fe": 0.9}]}, "structure": {"cell": {"a": 4.007, "c": 19.933}, "sites": [["Fe", "3a", 0, 0, 0], ["Fe", "3a", 0, 0, 0.1225], ["Fe", "3a", 0, 0, 0.4993], ["Co", "3a", 0, 0, 0.2474], ["Co", "3a", 0, 0, 0.7512], ["Al", "3a", 0, 0, 0.3738], ["Al", "3a", 0, 0, 0.6271], ["Al", "3a", 0, 0, 0.8748]], "relaxed_in": "r²SCAN", "starting_structure": "a calculated one from the Alexandria database", "slab": {"atoms": 16, "thickness_A": 13.3, "surface_cell": {"a": 4.01, "b": 4.01, "gamma": 120.0}}}, "ground_state": {"method": "r²SCAN", "program": "dft", "energy_above_hull_meV_per_atom": 112, "magnetic_order": "antiferromagnetic"}, "notes_on_the_results": {"notes": ["The cut breaks 28.8 Fe–Al (2.44 to 2.50 Å), 21.6 Al–Al (2.81 Å), 21.6 Fe–Co (2.88 Å) and 14.4 Co–Al (2.47 to 2.52 Å) bonds per nm², for the two new faces together.", "Another cut of this face gives 2.16 J/m², as the mean of its two sides.", "The remaining notes are on the crystal's structure and ground state.", "Against the structure on which the magnetic orders were first compared, the lowest one's relaxation shifts atoms by up to 0.04 Å."]}, "run_times": {"this_property": ["The learned potential PET-OMat, first guess at the structure, which DFT may not use (16 atoms): 14 s on 4 vCPUs (AMD EPYC).", "The learned potential PET-OMat, screening and relaxations of candidate slabs, 4 runs (at most 96 atoms): from 27 s (1 face) to 2.6 min (12 faces) on 16 vCPUs (AMD EPYC), summing to 5.5 min.", "r²SCAN relaxation in a fixed cell, 4 runs (spin-polarised, cell with vacuum): from 38 s (16 atoms, 81 k-points, 6 steps) to 6.4 min (48 atoms, 27 k-points, 7 steps) on 16 vCPUs (Intel Xeon), summing to 17 min.", "r²SCAN single point, 8 runs (spin-polarised): from 36 s (16 atoms, 196 k-points, cell with vacuum) to 11 min (96 atoms, 40 k-points, cell with vacuum) on 16 vCPUs (Intel Xeon), summing to 41 min.", "Together these used 17 vCPU-hours.", "These runs were for 4 cuts of its faces together."]}}